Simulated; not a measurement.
{"subject": "Segregation of B in place of Si to the coincidence interface of tetragonal WSi2(110) with Ti-terminated TiN(111)", "series": ["Guests in place of Si at the coincidence interface of tetragonal WSi2(110) with Ti-terminated TiN(111), in which the guest changes", "B in place of Si at the interfaces of WSi2 (C11b), in which the other material or the faces that meet changes"], "method": "Plane-wave PAW r²SCAN, at a cutoff of 510 eV, with no spin–orbit coupling, zero-point energy or entropy. The periodic cell has 135 sites and one guest for every 0.71 nm² of the interface, 9.0 Å from its images. Its size is fixed, and its second interface, whose atoms are held, is 13.6 Å away across the WSi2. The learned potential PET-MAD proposed forms at the interface from 63 starts. r²SCAN relaxed 7 of those forms, mostly the likeliest to be lowest. The perfect crystal, in a cell of 81 sites, was searched likewise. Throughout, the perfect crystal included, the guest replaces one Si atom. It may prefer another sort of site, which isn't compared here. A guest beside a vacancy wasn't tried, and a large one may lie lower there. Nor was it tried on the sites of the TiN or inside that, where it may lie lower. Relaxations ran to 0.015 eV/Å, looser than the program's default, on 6 k-points with a Gaussian smearing of 0.25 eV. Each energy is a single point on 35 k-points, at a smearing of 0.15 eV, with a search for lower electronic states, extrapolated to no smearing. In those the program solves a few k-points and interpolates to the rest, which isn't its default, and the search's trials take a coarser mesh. The other cells' meshes are about as dense. The other methods are such single points on r²SCAN's lowest structures, scaled to their own volume of WSi2: PBEsol (480 eV, lengths × 0.9988) and RPBE (480 eV, lengths × 1.011). Neighbours are an element's atoms up to 1.25 times as far as its nearest. A segregation energy is a form's energy less that of the guest's lowest form in the perfect crystal, so a negative one means that the interface binds it. The perfect crystal's lowest form was also relaxed in r²SCAN in a cell of 432 sites. That changes its lowest energy by -0.07 eV in r²SCAN, -0.06 eV in PBEsol and -0.05 eV in RPBE, and the segregation energies count from there. Whether the guest would dissolve or precipitate isn't tested.", "known_errors": "In our tests on 6 cases at interfaces, twice the area moved the lowest segregation energy by 0.04 eV on average (8% of the mean size, and at most 0.11 eV), and the change in the work of separation by 0.07 eV on average (8% of the mean size, and at most 0.18 eV). Harder searches on other potentials found a form over 0.05 eV lower, in the bulk or at the interface, in none of 20 random cases, and on the faces in 4 of 20. None of those tests had a compound wire or SiO2. In MoSi2 and WSi2 a defect's energy can converge slowly with the cell's size. So a weak binding's sign may differ at a lower coverage. ", "lab_check": "Too few measurements could be compared to pass or fail our segregation energies at interfaces. Against the only one, a loosely measured enthalpy at Al's interface with Al₂O₃, r²SCAN bound the guest too weakly, by 57% of the measured size.", "clean_interface": {"method": "r²SCAN", "surface_cells_of_wire_and_partner": [4, 9], "angle_between_their_shortest_lattice_vectors_deg": 0.2, "wire_strain_percent": 0, "partner_principal_strains_percent": [1.2, 0.4], "wire_thickness_A": 13.6, "partner_thickness_A": 9.6, "wire_atoms_in_a_full_layer": 12, "wire_atoms_added_at_the_interface": 0, "wires_outer_layers": [{"atoms": 12, "spacing_from_the_partners_first_layer_A": 2.34}], "pairs_across_the_interface": {"Si-N": {"shortest_A": 3.49}, "Si-Ti": {"shortest_A": 2.46, "within_3.25_A": {"pairs_per_nm2": 19.7, "mean_A": 2.66}}, "W-N": {"shortest_A": 3.62}, "W-Ti": {"shortest_A": 2.55, "within_3.86_A": {"pairs_per_nm2": 26.8, "mean_A": 3.32}}}, "work_of_separation_J_m2": 4.49, "work_of_parting_one_layer_within_the_wire_J_m2": 4.3, "found_by": "learned potentials' searches over translations and the number of the wire's formula units, with the lowest forms relaxed in r²SCAN. The orientation and termination were chosen, and the interface was kept sharp."}, "in_the_perfect_crystal": [{"form": "in place of Si", "r²SCAN": {"site_without_the_guest": {"neighbours": "9 Si at a mean 2.88 Å and 5 W at a mean 2.61 Å", "Voronoi_volume_A3": 13.4}, "guest_to_neighbours_A": {"Si": [2.38, 2.63, 2.63, 2.63, 2.63], "W": [2.51, 2.51, 2.51, 2.51, 2.77]}, "guest_Voronoi_volume_A3": 12.7, "largest_move_of_the_host_A": 0.08, "guest_Bader_charge_e": -0.56, "guest_Hirshfeld_moment_muB": 0.0}, "PBEsol": {"guest_Hirshfeld_moment_muB": 0.0}, "RPBE": {"guest_Hirshfeld_moment_muB": 0.0}}], "at_the_interface": [{"form": "in place of Si, 1.4 Å from the plane (the tightest site)", "such_places_per_nm2": 1.41, "r²SCAN": {"site_without_the_guest": {"neighbours": "1 Ti at a mean 2.46 Å, 4 W at a mean 2.58 Å and 6 Si at a mean 2.71 Å", "Voronoi_volume_A3": 13.0}, "guest_to_neighbours_A": {"W": [2.3, 2.6, 2.6, 2.69], "Si": [2.33, 2.4, 2.46, 2.47], "Ti": [2.34]}, "guest_Voronoi_volume_A3": 11.6, "largest_move_of_the_host_A": 0.19, "guest_Bader_charge_e": -0.82, "guest_Hirshfeld_moment_muB": 0.0, "segregation_energy_eV": -0.77}, "PBEsol": {"guest_Hirshfeld_moment_muB": 0.0}, "RPBE": {"guest_Hirshfeld_moment_muB": 0.0}}, {"form": "in place of Si, 1.4 Å from the plane", "such_places_per_nm2": 1.41, "r²SCAN": {"site_without_the_guest": {"neighbours": "1 Ti at a mean 2.47 Å, 6 Si at a mean 2.73 Å and 4 W at a mean 2.57 Å", "Voronoi_volume_A3": 13.2}, "guest_to_neighbours_A": {"W": [2.31, 2.58, 2.58, 2.64], "Si": [2.32, 2.46, 2.54, 2.54], "Ti": [2.33]}, "guest_Voronoi_volume_A3": 11.8, "largest_move_of_the_host_A": 0.23, "guest_Bader_charge_e": -0.81, "guest_Hirshfeld_moment_muB": 0.0, "segregation_energy_eV": -0.69}}, {"form": "in place of Si, 0.5 Å from the plane", "such_places_per_nm2": 2.82, "r²SCAN": {"site_without_the_guest": {"neighbours": "4 Si at a mean 2.63 Å, 4 W at a mean 2.64 Å and 3 Ti at a mean 2.90 Å", "Voronoi_volume_A3": 14.2}, "guest_off_that_site_A": 0.94, "guest_to_neighbours_A": {"Si": [2.03], "Ti": [2.31, 2.33, 2.42], "W": [2.36, 2.37]}, "guest_Voronoi_volume_A3": 13.1, "largest_move_of_the_host_A": 0.17, "guest_Bader_charge_e": -1.38, "guest_Hirshfeld_moment_muB": 0.0, "segregation_energy_eV": -0.37}}, {"form": "in place of Si, 0.6 Å from the plane", "such_places_per_nm2": 1.41, "r²SCAN": {"site_without_the_guest": {"neighbours": "4 Si at a mean 2.66 Å, 4 W at a mean 2.63 Å, 3 Ti at a mean 2.89 Å and 3 N at a mean 3.89 Å", "Voronoi_volume_A3": 14.3}, "guest_off_that_site_A": 0.9, "guest_to_neighbours_A": {"Si": [2.04], "W": [2.35, 2.35], "Ti": [2.37, 2.37, 2.43]}, "guest_Voronoi_volume_A3": 13.2, "largest_move_of_the_host_A": 0.15, "guest_Bader_charge_e": -1.33, "guest_Hirshfeld_moment_muB": 0.0, "segregation_energy_eV": -0.25}}, {"form": "in place of Si, 3.5 Å from the plane", "such_places_per_nm2": 1.41, "r²SCAN": {"site_without_the_guest": {"neighbours": "5 Si at a mean 2.58 Å and 5 W at a mean 2.61 Å", "Voronoi_volume_A3": 13.1}, "guest_to_neighbours_A": {"Si": [2.34, 2.35, 2.65, 2.67, 2.67], "W": [2.45, 2.48, 2.49, 2.5, 2.86]}, "guest_Voronoi_volume_A3": 12.3, "largest_move_of_the_host_A": 0.2, "guest_Bader_charge_e": -0.59, "guest_Hirshfeld_moment_muB": 0.0, "segregation_energy_eV": -0.08}}, {"form": "in place of Si, 3.5 Å from the plane", "such_places_per_nm2": 1.41, "r²SCAN": {"site_without_the_guest": {"neighbours": "5 Si at a mean 2.58 Å and 5 W at a mean 2.60 Å", "Voronoi_volume_A3": 13.1}, "guest_to_neighbours_A": {"Si": [2.35, 2.35, 2.65, 2.66, 2.66], "W": [2.44, 2.5, 2.5, 2.5, 2.84]}, "guest_Voronoi_volume_A3": 12.3, "largest_move_of_the_host_A": 0.19, "guest_Bader_charge_e": -0.58, "guest_Hirshfeld_moment_muB": 0.0, "segregation_energy_eV": -0.05}}, {"form": "in place of Si, 0.7 Å from the plane (the roomiest site)", "such_places_per_nm2": 1.41, "r²SCAN": {"site_without_the_guest": {"neighbours": "4 W at a mean 2.63 Å, 6 Si at a mean 2.85 Å, 3 Ti at a mean 2.92 Å and 3 N at a mean 3.95 Å", "Voronoi_volume_A3": 14.3}, "guest_off_that_site_A": 0.85, "guest_to_neighbours_A": {"Si": [2.04], "W": [2.32, 2.32, 2.81], "Ti": [2.45, 2.45, 2.52]}, "guest_Voronoi_volume_A3": 13.3, "largest_move_of_the_host_A": 0.1, "guest_Bader_charge_e": -1.19, "guest_Hirshfeld_moment_muB": 0.0, "segregation_energy_eV": -0.04}}], "lowest_form": {"segregation_energy_eV": {"r²SCAN": -0.77, "PBEsol": -0.64, "RPBE": -0.69}, "agreement": "The methods agree on the sign. In r²SCAN, PBEsol and RPBE the interface binds the guest. They span 0.13 eV, or 17% of the largest."}, "cohesion": {"method": "The cell is parted between its two materials by 13 Å of vacuum, with a dipole correction, and relaxed. The change in the work of separation is the guest's energy on the faces less that in its lowest form at the interface (Rice and Wang's measure), so a positive one strengthens it and a negative one embrittles it. This is ideal brittle parting, with no plasticity, and it matters only as far as the guest gathers there. r²SCAN relaxed 6 of the potential's forms on the faces. The two materials stay joined at the cell's second interface.", "lab_check": "This sort missed its lab check, of the sign of a guest's effect on adhesion. With the guest in the lowest form that counted on either face, r²SCAN (in some cases r²SCAN+rVV10) had the right sign in 12 of 13 cases where it lowers a measured adhesion, and in 6 of 11 where it raises one (3 of 11 before we found values on oxides' faces unsound, and stopped counting them). With the guest kept on the wire's face those were 9 of 13 and 9 of 11. Most of the measurements are loose, and a bare face can be far more reactive than a real one.", "doubts": ["Some of these results are doubtful; see the notes after them."], "with_the_guest_on_the_face_of_the_wire": {"form": "in place of Si, in the outermost plane of the face of WSi2", "r²SCAN": {"site_without_the_guest": {"neighbours": "4 Si at a mean 2.62 Å and 4 W at a mean 2.62 Å"}, "guest_off_that_site_A": 0.7, "guest_to_neighbours_A": {"Si": [1.98], "W": [2.26, 2.26, 2.32]}, "largest_move_of_the_host_A": 0.16, "guest_Bader_charge_e": -1.02, "guest_Hirshfeld_moment_muB": 0.0, "change_in_work_function_eV": 0.02, "segregation_energy_eV": 0.01}, "PBEsol": {"guest_Hirshfeld_moment_muB": 0.0}, "RPBE": {"guest_Hirshfeld_moment_muB": 0.0}, "change_in_work_of_separation_eV_per_guest": {"r²SCAN": 0.78, "PBEsol": 0.83, "RPBE": 0.71}, "at_this_coverage": {"r²SCAN": {"J_m2": 0.18, "percent_of_the_clean_work": 3.9}}, "agreement": "The methods agree on the sign. In r²SCAN, PBEsol and RPBE it raises the work of separation of the interface. They span 0.12 eV, or 14% of the largest."}, "with_the_guest_on_the_face_of_the_other_material": {"form": "1.4 Å beyond the outermost plane of the face of TiN, with one Si site left empty on the other face", "r²SCAN": {"site_without_the_guest": {"neighbours": "4 Si at a mean 2.62 Å and 4 W at a mean 2.62 Å"}, "guest_to_neighbours_A": {"Ti": [2.14, 2.14, 2.14]}, "largest_move_of_the_host_A": 0.07, "guest_Bader_charge_e": -1.34, "guest_Hirshfeld_moment_muB": 0.12, "change_in_work_function_eV": 0.24, "segregation_energy_eV": 0.58}, "PBEsol": {"guest_Hirshfeld_moment_muB": 0.04}, "RPBE": {"guest_Hirshfeld_moment_muB": 0.06}, "change_in_work_of_separation_eV_per_guest": {"r²SCAN": 1.35, "PBEsol": 1.61, "RPBE": 1.22}, "at_this_coverage": {"r²SCAN": {"J_m2": 0.31, "percent_of_the_clean_work": 6.8}}, "agreement": "The methods agree on the sign. In r²SCAN, PBEsol and RPBE it raises the work of this parting, which isn't the easiest. They span 0.39 eV, or 24% of the largest."}, "notes_on_the_results": {"doubts": ["In r²SCAN, PBEsol and RPBE, on the faces, the cell without the guest is magnetic, and the guest can change its moments.", "The clean WSi2 parts more easily within itself, so this isn't where the joint would break, and its own atoms may also gain by staying on the other face."]}}, "structure": {"about": "The lowest form at the interface, relaxed in r²SCAN, in Å, from the guest outwards. The interface is normal to z.", "cell": [[9.029, 0.0, 0.0], [4.46, 7.851, 0.0], [1.113, 0.648, 23.214]], "atoms": "B 0.00 0.00 0.00; W 1.07 0.62 -1.94; Si -1.15 -0.67 -1.92; Ti -0.04 -0.03 2.34; Si 2.04 1.19 0.43; Si -2.14 1.15 0.41; Si -0.06 -2.43 0.41; W -0.06 2.59 0.25; W 2.22 -1.34 0.25; W -2.32 -1.35 0.24; Si -1.19 1.94 -1.95; Si 1.10 -2.00 -1.95; Si 1.06 3.24 -1.95; Si 3.34 -0.68 -1.95; Ti 1.46 2.58 2.61; Ti 2.97 0.00 2.61; Ti -1.60 2.58 2.59; Ti 1.45 -2.67 2.59; W -3.43 0.63 -1.95; W -1.15 -3.30 -1.95; Ti -1.52 -2.65 2.64; Ti -3.06 -0.01 2.64; N 1.45 -0.90 3.72; N -0.06 1.71 3.72; N -1.54 -0.89 3.73; Si -0.04 -0.02 -4.22; Si 3.33 1.94 -1.88; Si -3.39 -1.97 -2.01; Si 2.20 3.92 0.37; Si 4.50 -0.02 0.37; Si 2.20 1.28 -4.23; W -0.06 2.59 -4.24; W 2.22 -1.33 -4.24; Si -2.32 1.28 -4.22; Si -0.03 -2.65 -4.22; W -2.29 -1.33 -4.24; N 2.93 1.70 3.82; W 4.46 2.59 0.32; N -0.02 -3.50 3.81; N -3.05 1.71 3.81; Ti 1.44 0.84 4.94; Si -4.52 -2.63 0.09; Ti -1.55 0.84 4.96; Ti -0.04 -1.77 4.96; Ti -4.57 -2.66 2.55; Ti 4.45 2.59 2.86; N -4.56 -0.90 3.75; N -3.04 -3.52 3.75; Ti 2.98 -1.78 4.91; Ti -0.08 3.47 4.91; Ti -3.06 -1.78 4.93; Si -4.55 -0.02 -4.22; Si -2.26 -3.95 -4.22; N -0.05 -0.03 6.21; W 1.08 0.63 -6.50; Si -1.18 -0.69 -6.50; W 4.45 2.59 -4.23; Si 5.57 3.24 -1.90; Ti 4.45 0.82 5.01; Ti 2.91 3.47 5.01; Si -4.55 -2.65 -4.25; W -5.68 -3.31 -1.99; N 1.42 2.57 6.21; N 2.94 -0.03 6.21; N -1.56 2.57 6.21; N 1.46 -2.63 6.21; Si -1.18 1.95 -6.52; Si 1.11 -1.99 -6.52; N -1.53 -2.63 6.21; N -3.04 -0.03 6.21; Si 1.05 3.24 -6.52; Si 3.34 -0.69 -6.52; W -3.43 0.63 -6.51; W -1.15 -3.30 -6.51; Si 3.34 1.95 -6.49; Si -3.41 -1.99 -6.50; Ti -0.06 1.72 7.45; Ti 1.46 -0.90 7.45; Ti -1.56 -0.91 7.46; Si 6.72 3.91 0.36; N -6.05 -3.52 3.75; N 4.45 2.59 6.25; N -4.55 -2.65 6.17; Ti 2.95 1.72 7.50; Ti -0.03 -3.52 7.51; Ti -3.08 1.71 7.51; Ti 5.97 3.47 5.01; Si -0.02 -0.01 -8.74; Ti -3.02 -3.52 7.42; Ti -4.55 -0.88 7.42; N 1.44 0.84 8.68; N -1.56 0.84 8.68; N -0.04 -1.78 8.68; Si -6.79 -3.95 -4.24; Si 2.19 1.27 -8.74; Si 5.57 3.24 -6.50; W -2.30 -1.34 -8.77; W -0.06 2.60 -8.80; W 2.23 -1.34 -8.80; Si -2.31 1.29 -8.80; Si -0.02 -2.65 -8.80; W -5.66 -3.30 -6.52; N -0.08 3.44 8.62; N 2.95 -1.77 8.62; N -3.03 -1.77 8.61; N 4.46 0.84 8.68; N 2.93 3.46 8.68; Ti -0.06 -0.04 9.91; Si -4.56 -0.03 -8.80; Si -2.27 -3.95 -8.80; W 4.47 2.60 -8.77; Ti -6.06 -3.53 7.42; Ti 1.42 2.60 9.79; Ti 2.96 -0.05 9.79; Ti -1.56 2.61 9.83; Ti 1.50 -2.65 9.83; Si -4.55 -2.65 -8.85; Ti -3.07 -0.06 9.82; Ti -1.57 -2.65 9.82; Si -1.15 -0.67 -10.84; Ti -4.55 -2.65 9.58; W 1.09 0.63 -11.00; N 5.95 3.46 8.67; Ti 4.47 2.60 9.88; Si -1.15 1.87 -11.17; Si 1.06 -1.93 -11.17; Si 3.31 1.93 -10.86; W -3.44 0.63 -11.02; W -1.15 -3.31 -11.02; Si 1.07 3.21 -11.15; Si 3.32 -0.66 -11.15; Si -6.78 -3.95 -8.84; Si -3.36 -1.95 -11.17; Si 5.55 3.23 -11.14; W -5.66 -3.30 -11.08"}, "run_times": ["relaxations with the learned potential PET-MAD, which propose the guest's sites, 3 runs (81 to 135 atoms): 51 to 216 s each on 16 vCPUs (AMD EPYC, Intel Xeon).", "r²SCAN relaxation, 12 runs (81 to 135 atoms): 38 to 626 s each on 8 vCPUs (AMD EPYC, Intel Xeon).", "r²SCAN single point, with a search for lower electronic states, in the DFT code, 4 runs (81 atoms): 194 to 464 s each on 8 vCPUs (AMD EPYC).", "PBEsol stresses of the perfect crystal, for its lattice, in the DFT code (3 atoms): 22 s on 16 vCPUs (AMD EPYC).", "PBEsol single point, with a search for lower electronic states, in the DFT code, 4 runs (81 atoms): 87 to 263 s each on 8 vCPUs (AMD EPYC, Intel Xeon).", "RPBE stresses of the perfect crystal, for its lattice, in the DFT code (3 atoms): 25 s on 16 vCPUs (AMD EPYC).", "RPBE single point, with a search for lower electronic states, in the DFT code, 4 runs (81 atoms): 93 to 252 s each on 8 vCPUs (AMD EPYC).", "r²SCAN single point, with a search for lower electronic states, in the DFT code, 8 runs (135 atoms): 492 to 1,180 s each on 16 vCPUs (AMD EPYC, AMD EPYC 9755).", "PBEsol single point, with a search for lower electronic states, in the DFT code, 2 runs (135 atoms): 302 to 356 s each on 16 vCPUs (AMD EPYC, Intel Xeon).", "RPBE single point, with a search for lower electronic states, in the DFT code, 2 runs (135 atoms): 391 to 429 s each on 16 vCPUs (AMD EPYC, Intel Xeon).", "r²SCAN relaxation, 8 runs (135 atoms): 896 to 2,560 s each on 16 vCPUs (AMD EPYC, Intel Xeon).", "r²SCAN single point, with a search for lower electronic states, in the DFT code (135 atoms): 134 s on one H200.", "r²SCAN single point, with a search for lower electronic states, in the DFT code, in which at least one calculation stopped for want of memory, 4 runs: 133 to 358 s each on 16 vCPUs (AMD EPYC 9R45, Intel Xeon).", "r²SCAN single point, with a search for lower electronic states, in the DFT code, 4 runs (135 atoms): 2,175 to 3,580 s each on 32 vCPUs (AMD EPYC, AMD EPYC 9755, Intel Xeon).", "PBEsol single point, with a search for lower electronic states, in the DFT code, 5 runs (135 to 432 atoms): 23 to 76 s each on one H100.", "PBEsol single point, with a search for lower electronic states, in the DFT code (135 atoms): 50 s on one H200.", "RPBE single point, with a search for lower electronic states, in the DFT code, 5 runs (135 to 432 atoms): 22 to 73 s each on one H100.", "RPBE single point, with a search for lower electronic states, in the DFT code (135 atoms): 58 s on one H200.", "r²SCAN relaxation (432 atoms): 13 s on one H100.", "r²SCAN single point, with a search for lower electronic states, in the DFT code, 2 runs (432 atoms): 43 to 51 s each on one H100."]}